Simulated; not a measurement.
{"formula": "Ni3In2Se2", "space_group": "R-3m", "property": "optical response and colour of a metal", "method": {"name": "r²SCAN", "program": "dft", "known_error": "In our tests on 21 metals, its reflectance near 633 nm missed the measured one by 4 percentage points in the median, but by 19 to 28 in copper, TiN and AuAl₂, and in an earlier test by 38 in VN."}, "notes": ["The spectrum is that of independent particles, without local fields or spin–orbit coupling. The free electrons' damping isn't calculated, but taken as 0.1 eV. The transitions between bands are smeared by 0.1 eV, and their lifetimes, which would smooth peaks and dips, are left out.", "A reflectance is a flat surface's at normal incidence, and the colour is that of its mirror reflection in daylight. They and ε are means over polarisations. The film is free-standing and has that mean ε, and the sunlight is AM1.5G. The sphere is far smaller than the wavelength, and a value for a range is a mean over photon energy. The dip is the lowest clear local minimum from 390 to 750 nm, and its place is only rough.", "The lowest plasmon is taken as the first energy at which ε₁ rises through zero with an ε₂ under 2, or under 5 if that zero is sharp. The strongest peak of energy loss can lie far higher. Over 8 eV ε₁ often grazes zero, so the plasmon can be many eV wide, and another zero could have counted. Its energy hasn't been tested against measurement."], "values": {"unscreened_plasma_energy_of_free_electrons_eV": 3.16, "least_unscreened_plasma_energy_over_polarisations_eV": 2.5, "polarisation_of_plasmon_and_onset": "across c", "lowest_plasmon_eV": 15.05, "interband_onset_eV": null, "reflectance_percent": {"450 nm": 41, "550 nm": 45, "633 nm": 43, "650 nm": 43}, "permittivity_at_633_nm": {"ε1": 5.3, "ε2": 14}, "dip_in_reflectance": {"wavelength_nm": 440, "reflectance_percent": 41}, "interband_ε2": {"0.5 eV": 42, "0.75 eV": 23, "1 eV": 14, "1.25 eV": 11, "1.5 eV": 11, "2 eV": 14, "3 eV": 13, "5 eV": 7.5}, "colour_CIELAB": {"L*": 72, "a*": -1, "b*": 3, "C*": 3}, "sunlight_absorbed_by_an_opaque_piece_percent": 52, "daylight_through_a_10_nm_film_percent": 34, "width_of_hyperbolic_range_eV": 0.0, "absorption_of_a_small_sphere_in_water_um2_per_um3": {"400 to 700 nm": 14, "700 to 1350 nm": 8.0}, "mean_interband_ε2_from_800_to_2500_nm": 18}, "structure": {"cell": {"a": 5.421, "c": 14.148}, "sites": [["Ni", "9d", 0.5, 0, 0.5], ["In", "3a", 0, 0, 0], ["In", "3b", 0, 0, 0.5], ["Se", "6c", 0, 0, 0.2825]], "relaxed_in": "r²SCAN", "starting_structure": "a calculated one from the Materials Project"}, "ground_state": {"method": "r²SCAN", "program": "dft", "energy_above_hull_meV_per_atom": 27, "magnetic_order": "none"}, "notes_on_the_results": {"notes": ["The DFT code found the electrons' ground state again for the spectrum, with its own PAW datasets, at the structure that an earlier build had relaxed. The spectrum's ε₁ includes, at each photon energy, the part from the empty bands above those that are summed, and from the atoms' cores where their datasets allow that.", "The free electrons' plasma energy is 3.16 eV (3.4 across c and 2.5 along c). The plasmon is given for light polarised across c, where the crystal conducts best. That polarisation's ε₁ first rises through zero at 1.40 eV, but with an ε₂ of 13 that is too damped to count as a plasmon. The lowest zero that is sharp, or has little loss, is the plasmon at 15.05 eV.", "Up to 8 eV, the mean ε₂ of the transitions between bands has local peaks of 14 at 2.0 eV, 14 at 3.2 eV and 10 at 6.0 eV. For light polarised across c, the ε₂ of the transitions between bands is already over 1 at 0.3 eV, the lowest energy that is looked at, so no onset is given. A clear window, in which it stays under 1 just above the plasmon, is looked for only where the plasmon lies under 5 eV.", "At 633 nm, by axis, ε is 3.3 + 17i across c and 9.3 + 8.6i along c. Depending on the polarisation, it reflects 48% across c and 35% along c, a contrast of 13 points.", "Between 0.5 and 5 eV, a small sphere of it in water absorbs with its most prominent peak at 4.60 eV, where its cross-section for each volume is 52 μm² per μm³ and ε is 0.15 + 6.3i for the polarisation that absorbs most. The sphere's plasmon needs ε₁ near −3.5 and a small ε₂.", "From 3.78 eV to 4.54 eV, ε₁ is negative for one polarisation and positive for another, and that is the widest of several such stretches. But to count as hyperbolic it has to be larger in size than ε₂ in both, and no such range is 0.05 eV wide. Within that stretch it comes nearest at 4.20 eV, where ε is −0.90 + 7.4i across c and 3.0 + 9.8i along c."]}, "run_times": {"this_property": ["r²SCAN single point with independent-particle optics (7 atoms, 8×8×8 k-mesh, 53 empty bands, k·p interpolation between the k-points): 26 s on 16 vCPUs (Intel Xeon)."]}}